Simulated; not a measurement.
{"formula": "Sc5Au4Al", "space_group": "P4/mmm", "property": "plasma frequency and Fermi velocity", "method": {"name": "r²SCAN", "program": "The DFT code and BoltzTraP2 26.3.1", "known_error": "In our tests on 28 metals, its plasma frequencies missed the measured ones by 13% in the median and were mostly too high, most of all in the magnets Fe and FeSn, at 1.7 and 2.6 times the measured."}, "notes": ["BoltzTraP2 interpolated the bands from 128 irreducible k-points. The sums over the Fermi surface are at 300 K, without spin–orbit coupling. The plasma frequency is Drude's, unscreened. All electrons are taken to have one mean free path λ, which isn't calculated. Correlations that make electrons heavier are left out."], "structure": {"cell": {"a": 3.378, "c": 16.998}, "sites": [["Sc", "1a", 0, 0, 0], ["Sc", "2g", 0, 0, 0.2001], ["Sc", "2g", 0, 0, 0.3987], ["Au", "2h", 0.5, 0.5, 0.0986], ["Au", "2h", 0.5, 0.5, 0.3049], ["Al", "1d", 0.5, 0.5, 0.5]], "relaxed_in": "r²SCAN", "starting_structure": "a calculated one from the Alexandria database"}, "values": {"plasma_frequency_eV": 4.4, "rms_fermi_velocity_1e5_m_per_s": 5.02, "resistivity_times_mean_free_path_1e-16_ohm_m2": 13.5, "lowest_plasma_frequency_eV": 3.44, "highest_plasma_frequency_eV": 4.81, "resistivity_times_mean_free_path_along_best_axis_1e-16_ohm_m2": 11.9, "resistivity_times_mean_free_path_along_worst_axis_1e-16_ohm_m2": 18.6}, "ground_state": {"method": "r²SCAN", "program": "dft", "energy_above_hull_meV_per_atom": 27, "magnetic_order": "none"}, "notes_on_the_results": {"notes": ["The plasma frequency is 4.81 eV in the ab plane and 3.44 along c, with a root mean square of 4.40. On their own k-mesh, these sums have 0.57 states per eV and atom at the Fermi level.", "The resistivity times λ is 11.9 × 10⁻¹⁶ Ω m² in the ab plane and 18.6 along c, with a harmonic mean of 13.5."]}, "run_times": {"this_property": ["r²SCAN single point with band energies (10 atoms, 256 k-points, bands at 56 k-points): 24 s on 4 vCPUs (AMD EPYC).", "r²SCAN single point with band energies, 2 runs (10 atoms, 256 k-points): 9 s (bands at 128 k-points) and 15 s (bands at 320 k-points) on 16 vCPUs (AMD EPYC).", "BoltzTraP2, band interpolation and Boltzmann transport, 2 runs (10 atoms, 9 bands): 6 s (128 irreducible k-points) and 8 s (56 irreducible k-points) on 4 vCPUs (AMD EPYC).", "Together these used 8.9 vCPU-minutes."]}}